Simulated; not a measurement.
{"step": "CF3C(O)2CHC(CF3)O* → CHC(CF3)O* + CF3C(O)O*", "face": "Rh(111)", "about": "Part of a network of reactions for the thermal atomic layer deposition of Rh on itself. The slab was cut from the crystal at rev-vdW-DF2's lattice (a = 3.811 Å), and is 6.6 Å thick, with its lowest 50% of atoms held. In rev-vdW-DF2's tests of this slab with Cl, CO and an adatom, a finer k-mesh than the energies' moved an energy of adsorption by up to 0.01 eV (0.6%), a wider cell (where the site was the same) by 0.04 eV (2.1%), and more held layers by 0.06 eV (3.0%), where the percentages are of those energies' mean size. The clean slab has no moment in rev-vdW-DF2, but r²SCAN+rVV10 has a magnetic state that is 3 meV an atom lower, which isn't used.", "method": "Plane-wave PAW DFT in our DFT code. rev-vdW-DF2 made the structures and vibrations, from starts that learned potentials proposed, and r²SCAN+rVV10, optB88-vdW and RPBE are single points on those structures. optB88-vdW is close kin to rev-vdW-DF2, so their agreement shows little, and RPBE has no dispersion, so it binds large fragments too weakly. A star marks what is adsorbed. Each fragment is alone in its cell on a clean face, where a film that grows is crowded and rough. Energies are electronic, with no zero-point energy unless they say so. The slab is Rh100, with its lowest 50 atoms held, in a cell of 1.57 nm² by 25 Å, with a dipole correction. Its k-mesh is 2×2 shifted for structures and 3×3 for energies, which are extrapolated from a Gaussian smearing of 0.2 eV. Each energy had a search for lower electronic states. rev-vdW-DF2's also tested for a magnet, and the other methods have spin only where it found one. Wavenumbers are with the slab held still, so by the reduced mass the stretch of a bond to one of its atoms is too low, by up to about half where that atom is much the lighter. Reactants and products are each at their lowest found, and apart, from runs that aren't among those timed here. Atoms count as bonded within 1.22 times the sum of their covalent radii plus 0.1 Å, and hollows of different stacking aren't told apart.", "search": "The learned potential PET-MAD began 18 scans and 40 guesses with the bonds half made, and refined the lowest, which it also tried at 24 other places. Another learned potential climbed from 32 copies of the lowest tops. DFT tried 2 of the lowest paths, and a lower one may exist. Moves between sites and conformers are taken to be faster than the step. One calculator jumped between all these structures, which is the likely cause of any warning on its trajectory's energy.", "known_errors": ["Against 15 barriers of small molecules on Ru, Rh, Ir and NiAl, derived from measurements (three are those of functionals that match molecular beams, one of them RPBE), the mean absolute error was 0.41 eV (46% of the mean size) in rev-vdW-DF2, 0.50 (55%) in r²SCAN+rVV10, 0.35 (39%) in optB88-vdW and 0.16 (18%) in RPBE. On average rev-vdW-DF2 put the 7 from the gas 0.56 eV (77%) too low, the 5 splittings on the surface 0.29 eV (31%) too low and the 3 recombinations 0.28 eV (22%) too high. In rev-vdW-DF2, 29 differences between them of over 0.2 eV (0.87 on average) were 58% off, and 86% had the right sign. So rev-vdW-DF2 missed our pass mark (0.2 eV and 25%, with differences under 50% off and 85% right in sign). RPBE met it. Trends between faces are barely tested. No measured case had a halogen, a precursor or a large ligand, or was on Mo or a silicide.", "A random 162 steps were searched again on PET-MAD alone, about three times as hard and from another seed. In rev-vdW-DF2 its top was over 0.1 eV lower (about 14% of a typical barrier) in 24, and that much higher in 11. Only 10 of the lower ones were converged saddles that lead to the products, and those were at most 0.5 eV lower.", "As a test of the program alone, VASP made r²SCAN+rVV10 single points on the same structures for 1099 steps of smaller fragments without spin. Its barriers differed from our DFT code's by a mean 0.004 eV (0.6% of their mean size), and by at most 0.03."], "outcome": "The top is a saddle that was converged on DFT's forces, with a negative curvature along its mode. DFT relaxations from its two sides gave the structures before and after it. Those could stop at 0.05 eV/Å, so either may be a shelf and no true minimum.", "top_above_the_reactants_eV": {"rev-vdW-DF2": 0.37, "r²SCAN+rVV10": 0.49, "optB88-vdW": 0.33, "RPBE": 0.04, "range": "0.45 eV, 146% of their mean size (0.16 eV without RPBE)"}, "reaction_energy_eV": {"rev-vdW-DF2": -0.93, "r²SCAN+rVV10": -0.92, "optB88-vdW": -0.88, "RPBE": -1.46, "range": "0.58 eV, 55% of their mean size (0.05 eV without RPBE)", "signs": "agree"}, "rates": {"about": "By transition-state theory, at kT/h over the highest in free energy of the top and the two sides, with no tunnelling, diffusion or count of equivalent paths. Where two fragments meet, a constant is per site, and is to be multiplied by both coverages. The adsorbate's atoms vibrate harmonically on a rigid slab, with imaginary modes and those under 50 cm⁻¹ raised to that, which understates the entropy of what is loosely bound.", "°C": [200, 300, 400], "forward": {"rev-vdW-DF2_zero_point_change_to_the_top_eV": -0.04, "rev-vdW-DF2_prefactor_over_the_top_at_300_°C_per_s": "1.5e+13", "log10_rate_constant_per_s": {"rev-vdW-DF2": [9.6, 10.3, 10.8], "r²SCAN+rVV10": [8.3, 9.2, 9.8], "optB88-vdW": [10.0, 10.6, 11.1], "RPBE": [13.0, 13.1, 13.1], "range": [4.7, 3.9, 3.3], "range_without_RPBE": [1.7, 1.4, 1.3]}}, "backward": {"rev-vdW-DF2_zero_point_change_to_the_top_eV": 0.01, "rev-vdW-DF2_prefactor_over_the_top_at_300_°C_per_s": "5.8e+11", "log10_rate_constant_per_s": {"rev-vdW-DF2": [-2.1, 0.3, 2.0], "r²SCAN+rVV10": [-3.3, -0.7, 1.1], "optB88-vdW": [-1.2, 1.1, 2.7], "RPBE": [-4.4, -1.6, 0.4], "range": [3.2, 2.7, 2.3], "range_without_RPBE": [2.1, 1.8, 1.6]}}}, "in_rev-vdW-DF2": {"apart": {"CF3C(O)2CHC(CF3)O*": "O to 1 Rh (×2); C to 1 Rh (×2); O to 2 Rh", "CHC(CF3)O*": "C to 3 Rh; C to 1 Rh; O to 1 Rh", "CF3C(O)O*": "O to 1 Rh (×2)"}, "along_the_path": {"before": {"eV_against_the_top_on_the_structures_mesh": -0.2, "parting_C3–C5_Å": 1.59, "bonded": "O to 1 Rh (×3); C to 1 Rh"}, "top": {"eV_against_the_top_on_the_structures_mesh": 0.0, "parting_C3–C5_Å": 1.98, "bonded": "O to 1 Rh (×3); C to 1 Rh"}, "after": {"eV_against_the_top_on_the_structures_mesh": -1.35, "parting_C3–C5_Å": 3.94, "bonded": "O to 1 Rh (×3); C to 2 Rh"}}, "at_the_top": {"bonds_to_the_slab_Å": {"O1–Rh(s)": [2.06], "C3–Rh(s)": [2.05], "O6–Rh(s)": [2.01], "O7–Rh(s)": [2.01]}, "own_bonds_Å": {"O1–C2": 1.28, "C2–C3": 1.42, "C5–O6": 1.32, "C5–O7": 1.32, "C5–C8": 1.56, "C8–F9": 1.35, "C8–F10": 1.35, "C8–F11": 1.35, "C2–C12": 1.54, "C12–F13": 1.35, "C12–F14": 1.37, "C12–F15": 1.34}, "bader_charge_e": -1.18, "bader_charges_e": {"O1": -1.02, "C2": 0.77, "C3": -0.17, "C5": 1.36, "O6": -1.01, "O7": -1.0, "C8": 1.79, "F9": -0.62, "F10": -0.62, "F11": -0.62, "C12": 1.77, "F13": -0.62, "F14": -0.62, "F15": -0.62}, "work_function_eV": {"clean": 5.42, "with_it": 5.96}, "d_band_centre_of_the_bonded_atoms_when_clean_eV": -1.77, "largest_move_of_a_slab_atom_Å": 0.09, "wavenumbers_cm-1": "411i 34 43 55 61 78 82 108 131 154 174 189 202 255 269 317 335 361 472 483 498 499 504 527 599 604 610 683 690 702 789 802 902 1032 1052 1072 1109 1124 1146 1155 1204 1218 1297 1397 3035", "structure_Å": "O1 0.00 0.00 2.11; C2 0.38 -1.10 2.64; C3 1.39 -1.96 2.13; H4 1.51 -2.90 2.67; C5 3.13 -1.10 2.52; O6 3.03 0.12 2.04; O7 3.98 -1.99 2.05; C8 3.22 -1.07 4.08; F9 2.25 -0.31 4.62; F10 4.41 -0.53 4.44; F11 3.14 -2.30 4.61; C12 -0.42 -1.45 3.91; F13 0.18 -2.40 4.65; F14 -1.62 -1.96 3.50; F15 -0.67 -0.38 4.67; Rh(s) 0.11 0.25 0.07; Rh(s) 1.47 -2.11 0.09; Rh(s) 2.83 0.28 0.04; Rh(s) 4.18 -2.11 0.05"}}, "notes": ["Whatever has over nine atoms other than H is in a wider cell than the rest. Each energy is taken against its own cell's clean slab."], "run_times": ["a search for a fragment's poses with the learned potential PET-MAD (115 atoms): 1,132 s on 16 vCPUs (AMD EPYC).", "a search for a step's saddles with the learned potential PET-MAD (115 atoms): 1,235 s on 16 vCPUs (AMD EPYC).", "rev-vdW-DF2 search for a saddle and its ends in our DFT code, with the learned potential PET-MAD choosing the steps (115 atoms): 1,630 s on 16 vCPUs (AMD EPYC).", "rev-vdW-DF2 relaxation of a slab in our DFT code (100 atoms): 59 s on 16 vCPUs (AMD EPYC).", "rev-vdW-DF2 single point on a slab in our DFT code, with a search for lower electronic states, 2 runs (100 atoms): 37 to 712 s each on 16 vCPUs (AMD EPYC).", "r²SCAN+rVV10 single point on a slab in our DFT code, with a search for lower electronic states, 2 runs (100 to 115 atoms): 352 to 615 s each on 16 vCPUs (AMD EPYC, Intel Xeon).", "optB88-vdW single point on a slab in our DFT code, with a search for lower electronic states, 2 runs (100 to 115 atoms): 75 to 352 s each on 16 vCPUs (AMD EPYC, Intel Xeon).", "RPBE single point on a slab in our DFT code, with a search for lower electronic states, 2 runs (100 to 115 atoms): 57 to 409 s each on 16 vCPUs (AMD EPYC, Intel Xeon).", "searches for saddles and their ends with a learned potential, and not DFT (115 atoms): 14 s on one shared H100.", "a run of our DFT code that needed more memory (115 atoms): 1,842 s on 16 vCPUs (Intel Xeon).", "rev-vdW-DF2 single point on a slab in our DFT code, with a search for lower electronic states (115 atoms): 597 s on 32 vCPUs (Intel Xeon).", "rev-vdW-DF2 force constants of an adsorbate by finite differences in our DFT code, 3 runs (115 atoms): 1,212 to 1,996 s each on 16 vCPUs (AMD EPYC)."]}